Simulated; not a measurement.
{"formula": "AgCrSnSe2S2", "space_group": "Imm2", "property": "electric field gradients and quadrupole couplings", "method": {"name": "r²SCAN", "program": "dft", "known_error": "In our tests on 74 crystals, none a known magnet or with a U, 83 quadrupole couplings lay typically 10% from the measured ones, but small ones can be far off, and in four salts with nearly degenerate d orbitals Fe's Mössbauer splittings were mostly 1.6 to 3 times too large."}, "notes": ["The gradients are for atoms at rest. Vzz is the tensor's principal value of largest size. A coupling is the size of eQVzz/h, for the isotope's tabulated quadrupole moment Q (Stone, IAEA, INDC(NDS)-0833, 2021). A site's number counts its element's sites in the structure's order.", "Spin–orbit coupling is left out, which can move the gradients at and beside Sn. In our tests it moved some heavy elements' by next to nothing, and Bi's in Bi₂Se₃ by over half.", "The gradients are those of the magnetic state, whose order, uneven filling of the orbitals or slight distortion can give a site a gradient or an asymmetry that the structure's symmetry forbids. Where it makes a site's atoms differ, the largest is given. An NQR line leaves out the hyperfine field of that order, which would split it.", "The remaining notes are on the crystal's structure and ground state.", "r²SCAN can choose the wrong magnetic order, or give one to a crystal that really has none."], "caution": "Some of these results are doubtful; see the notes after them.", "structure": {"cell": {"a": 7.512, "b": 7.753, "c": 10.698}, "sites": [["Ag", "2a", 0, 0, 0], ["Ag", "2b", 0, 0.5, 0.2834], ["Cr", "4c", 0.2411, 0, 0.3981], ["Sn", "4d", 0, 0.2444, 0.6402], ["Se", "4c", 0.2554, 0, 0.1595], ["Se", "4d", 0, 0.2854, 0.8897], ["S", "4c", 0.2367, 0, 0.6271], ["S", "4d", 0, 0.2139, 0.4013]], "relaxed_in": "r²SCAN", "starting_structure": "a calculated one from the Materials Project"}, "values": {"sites": {"Ag1": {"Vzz_1e21_V_per_m2": -3.68, "asymmetry": 0.83}, "Ag2": {"Vzz_1e21_V_per_m2": -2.32, "asymmetry": 0.75}, "Cr": {"Vzz_1e21_V_per_m2": -0.59, "asymmetry": 0.24, "isotope": "53Cr", "quadrupole_coupling_size_MHz": 2.15, "highest_NQR_line_MHz": 1.09}, "Sn": {"Vzz_1e21_V_per_m2": -3.51, "asymmetry": 0.3}, "Se1": {"Vzz_1e21_V_per_m2": -9.34, "asymmetry": 0.87}, "Se2": {"Vzz_1e21_V_per_m2": 10.5, "asymmetry": 0.01}, "S1": {"Vzz_1e21_V_per_m2": -3.48, "asymmetry": 0.99, "isotope": "33S", "quadrupole_coupling_size_MHz": 5.83, "highest_NQR_line_MHz": 3.36}, "S2": {"Vzz_1e21_V_per_m2": 4.62, "asymmetry": 0.27, "Vzz_axis": "at 76° to its shortest bond (to Cr)", "isotope": "33S", "quadrupole_coupling_size_MHz": 7.75, "highest_NQR_line_MHz": 3.92}}}, "ground_state": {"method": "r²SCAN", "program": "dft", "energy_above_hull_meV_per_atom": 12, "magnetic_order": "antiferromagnetic"}, "notes_on_the_results": {"notes": ["By Löwdin's projections, S1's p orbital along the axis of Vzz holds 1.66 electrons, and the two across it 1.52 each on average; S2's p orbital along the axis of Vzz holds 1.47 electrons, and the two across it 1.63 each on average. These counts move charge from anions to cations, so they compare only between sites with like neighbours, and to about 0.03 electron. In our tests an imbalance of under 0.2 electron followed the gradient poorly.", "Where the asymmetry is near 1, Vzz's sign and axis say little.", "The remaining notes are on the crystal's structure and ground state.", "Without a U, the gap in r²SCAN of a compound with moments on an open d shell can be several times too narrow."]}, "run_times": {"this_property": ["r²SCAN single point with electric field gradients (28 atoms, 150 k-points, spin-polarised): 83 s on 16 vCPUs (AMD EPYC).", "r²SCAN single point (28 atoms, 150 k-points, spin-polarised): 1.9 min on 16 vCPUs (AMD EPYC).", "Together these used 53 vCPU-minutes."]}}